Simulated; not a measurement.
{"formula": "LaRh4O8", "space_group": "C2/m", "property": "plasma frequency and Fermi velocity", "method": {"name": "r²SCAN", "program": "The DFT code and BoltzTraP2 26.3.1", "known_error": "In our tests on 28 metals, its plasma frequencies missed the measured ones by 13% in the median and were mostly too high, most of all in the magnets Fe and FeSn, at 1.7 and 2.6 times the measured."}, "notes": ["BoltzTraP2 interpolated the bands from 848 irreducible k-points. The sums over the Fermi surface are at 300 K, without spin–orbit coupling. The plasma frequency is Drude's, unscreened. All electrons are taken to have one mean free path λ, which isn't calculated. Correlations that make electrons heavier are left out.", "These are the figures of the magnetic order that is given, and can change much with that order.", "The remaining notes are on the crystal's structure and ground state.", "Without a U, r²SCAN can turn an insulating oxide or halide with moments into a metal.", "r²SCAN can give a metal moments that are too large, or that the real one lacks, and can choose the wrong order."], "caution": "Some of these results are doubtful; see the notes after them.", "structure": {"cell": {"a": 10.606, "b": 6.119, "c": 7.696, "beta": 132.94}, "sites": [["La", "2a", 0, 0, 0], ["Rh", "4h", 0, 0.2518, 0.5], ["Rh", "4i", 0.2591, 0, 0.516], ["O", "4i", 0.0014, 0, 0.6788], ["O", "4i", 0.495, 0, 0.3285], ["O", "8j", 0.2419, 0.2416, 0.316]], "relaxed_in": "r²SCAN", "starting_structure": "a calculated one from the Alexandria database"}, "values": {"plasma_frequency_eV": 0.34, "rms_fermi_velocity_1e5_m_per_s": 0.74, "resistivity_times_mean_free_path_1e-16_ohm_m2": 377, "lowest_plasma_frequency_eV": 0.16, "highest_plasma_frequency_eV": 0.45, "resistivity_times_mean_free_path_along_best_axis_1e-16_ohm_m2": 252, "resistivity_times_mean_free_path_along_worst_axis_1e-16_ohm_m2": null, "spin_polarisation_of_current_percent": -100}, "ground_state": {"method": "r²SCAN", "program": "dft", "energy_above_hull_meV_per_atom": 80, "magnetic_order": "ferromagnetic", "kind_of_order_is_decided_in_this_method": false}, "notes_on_the_results": {"notes": ["The plasma frequency is 0.45 eV at 4° from a, 0.33 along b and 0.16 at 4° from the normal to the ab plane, with a root mean square of 0.34.", "The resistivity times λ is 252 × 10⁻¹⁶ Ω m² at 4° from a, 333 along b and 1000 at 4° from the normal to the ab plane, with a harmonic mean of 377. A product of over 999 isn't given as a value, since it is only rough, and the k-mesh's noise can make it far too low.", "The mean plasma frequency is 0.01 eV for the majority spin and 0.34 eV for the minority spin, which add in squares. In these sums the two spins have 0.00 and 0.11 states per eV and atom. With one relaxation time, the current's spin polarisation is 100%, in favour of the minority spin.", "A plasma frequency under 0.2 eV may be mostly the k-mesh's noise.", "The remaining notes are on the crystal's structure and ground state.", "Another structure of this formula, one from Alexandria in space group R-3m, lies 20 meV per atom below the crystal.", "The magnetic order is undecided, since the lowest states are too close to rank with confidence.", "The ground state's Fermi level lies about 0.2 eV below a gap of about 1.4 eV, with 1 hole between them for every 13 atoms."]}, "run_times": {"this_property": ["r²SCAN single point with band energies, 6 runs (13 atoms, 8×8×8 k-mesh, spin-polarised): from 26 s (bands at 424 k-points) to 1.7 min (bands at 336 k-points) on 16 vCPUs, summing to 6.7 min.", "BoltzTraP2, band interpolation and Boltzmann transport, 3 runs (13 atoms, 7 bands): from 6 s (119 irreducible k-points) to 9 s (848 irreducible k-points) on 4 vCPUs (Intel Xeon), summing to 22 s.", "Together these used 1.8 vCPU-hours."]}}